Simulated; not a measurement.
{"formula": "Ba3(PSe4)(PO4)", "space_group": "P-1", "property": "Seebeck coefficient against doping and temperature", "of": {"carriers": "electrons"}, "method": {"name": "Boltzmann equation at a constant relaxation time, on r²SCAN's bands with spin–orbit coupling", "program": "The DFT code and BoltzTraP2 26.3.1", "known_error": "In our only tests with gaps over 1 eV in r²SCAN, on three oxides and TiCoSb, whose gaps reach 2.2 eV, it fell short of all 14 measured coefficients, typically by a third. Our checks add no k-points between the lines that a note describes, so a value can occasionally be off by several times what they show, above all where many bands cross near an edge, as in a supercell."}, "notes": ["Each mass is that of one parabolic band with as many electrons and the same conductivity or Seebeck coefficient.", "The values without an axis are for grains of all orientations side by side. In so low a symmetry the axes are the conductivity's principal ones, which are found anew at each doping and temperature.", "While one sign of carrier conducts, the coefficient depends on how the relaxation time changes with energy, and not on its length. The second set of values has scattering in proportion to the density of states, which in doped crystals missed measurements by more, nearly always falling short, and sometimes had the wrong sign.", "The highest power factor is sought among the dopings of 10¹⁷ to 10²¹ per cm³ that give the coefficient the carriers' own sign, and leave the Fermi level within 0.5 eV of the gap.", "Doping only moves the Fermi level in the static crystal's bands, which is crude at 10²¹ per cm³. Phonon drag and polarons are left out, and whether the crystal can be so doped or so heated isn't calculated.", "The remaining notes are on the crystal's structure and ground state.", "The gap in r²SCAN is typically 20 to 30% too narrow, by our tests."], "structure": {"cell": {"a": 6.838, "b": 7.162, "c": 12.753, "alpha": 82.3, "beta": 78.69, "gamma": 80.84}, "sites": [["Ba", "2i", 0.0407, 0.1851, 0.3512], ["Ba", "2i", 0.291, 0.7293, 0.113], ["Ba", "2i", 0.3534, 0.3171, 0.623], ["P", "2i", 0.1395, 0.6953, 0.3858], ["P", "2i", 0.394, 0.803, 0.8076], ["O", "2i", 0.0474, 0.1729, 0.5625], ["O", "2i", 0.0697, 0.5597, 0.3208], ["O", "2i", 0.254, 0.5946, 0.4744], ["O", "2i", 0.2801, 0.8203, 0.3054], ["Se", "2i", 0.2002, 0.0564, 0.8661], ["Se", "2i", 0.2458, 0.5465, 0.8578], ["Se", "2i", 0.3416, 0.2342, 0.1121], ["Se", "2i", 0.466, 0.8367, 0.6305]], "relaxed_in": "r²SCAN", "starting_structure": "a calculated one from the Materials Project"}, "values": {"net_doping_per_cm3": [1e+18, 1e+19, 1e+20, 1e+21], "seebeck_coefficient_microvolt_per_K": {"300 K": [-502, -309, -138, -12], "600 K": [-590, -392, -199, -31], "900 K": [-628, -430, -233, -52]}, "seebeck_coefficient_with_scattering_by_density_of_states_microvolt_per_K": {"300 K": [-430, -238, -93, -9], "600 K": [-538, -342, -162, -19], "900 K": [-591, -394, -203, -30]}, "seebeck_coefficient_by_axis_microvolt_per_K": {"best conducting": {"300 K": [-505, -312, -141, -17], "600 K": [-594, -397, -204, -36], "900 K": [-634, -436, -239, -56]}, "second": {"300 K": [-507, -313, -141, -2], "600 K": [-588, -390, -195, -19], "900 K": [-622, -423, -225, -45]}, "third": {"300 K": [-469, -274, -102, 2], "600 K": [-556, -358, -171, -9], "900 K": [-600, -402, -208, -28]}}, "conductivity_over_relaxation_time_1e18_per_ohm_m_s": {"300 K": [0.039, 0.39, 3.8, 23], "600 K": [0.035, 0.35, 3.4, 22], "900 K": [0.032, 0.32, 3.1, 21]}, "conductivity_over_relaxation_time_by_axis_1e18_per_ohm_m_s": {"best conducting": {"300 K": [0.07, 0.7, 6.9, 49], "600 K": [0.066, 0.66, 6.4, 47], "900 K": [0.061, 0.61, 5.9, 44]}, "second": {"300 K": [0.035, 0.35, 3.6, 18], "600 K": [0.033, 0.33, 3.2, 17], "900 K": [0.029, 0.29, 2.8, 17]}, "third": {"300 K": [0.011, 0.11, 0.81, 3.3], "600 K": [0.0076, 0.075, 0.65, 3.0], "900 K": [0.0059, 0.059, 0.54, 2.8]}}, "undoped_seebeck_coefficient_microvolt_per_K": {"900 K": -291}, "undoped_seebeck_coefficient_with_scattering_by_density_of_states_microvolt_per_K": {"900 K": -311}, "undoped_seebeck_coefficient_by_axis_microvolt_per_K": {"best conducting": {"900 K": -242}, "second": {"900 K": -762}, "third": {"900 K": 202}}, "undoped_conductivity_over_relaxation_time_1e18_per_ohm_m_s": {"900 K": 0.00011}, "undoped_conductivity_over_relaxation_time_by_axis_1e18_per_ohm_m_s": {"best conducting": {"900 K": 0.00022}, "second": {"900 K": 7.3e-05}, "third": {"900 K": 4.7e-05}}, "undoped_carriers_of_each_sign_per_cm3": {"900 K": 2300000000000000.0}, "fermi_level_above_the_conduction_band_bottom_eV": {"300 K": [-0.08, -0.02, 0.07, 0.32], "600 K": [-0.22, -0.1, 0.03, 0.32], "900 K": [-0.39, -0.21, -0.02, 0.31]}, "conductivity_mass_in_electron_masses": {"300 K": [0.73, 0.73, 0.75, 1.2], "600 K": [0.79, 0.8, 0.82, 1.3], "900 K": [0.88, 0.89, 0.91, 1.3]}, "seebeck_mass_in_electron_masses": {"300 K": [1.1, 1.1, 1.2, 0.4], "600 K": [1.1, 1.1, 1.0, 0.51], "900 K": [0.95, 0.94, 0.91, 0.58]}, "highest_power_factor_over_relaxation_time_1e10_W_per_m_K2_s": {"300 K": 7.2, "600 K": 14, "900 K": 18}, "doping_at_that_power_factor_per_cm3": {"300 K": 1e+20, "600 K": 1e+20, "900 K": 2e+20}, "seebeck_coefficient_at_that_power_factor_microvolt_per_K": {"300 K": -138, "600 K": -171, "900 K": -178}, "gap_of_these_bands_eV": 1.75}, "ground_state": {"method": "r²SCAN", "program": "dft", "energy_above_hull_meV_per_atom": 0, "magnetic_order": "none"}, "notes_on_the_results": {"notes": ["The bands have a gap of 1.75 eV, against a gap of 1.76 eV without spin–orbit coupling.", "The sums count the calculated bands' states within 1.2 eV of the band edges, with BoltzTraP2's limit on the Fermi function's argument (fd._FD_XMAX) set to 60. For the second set, our script finds the mean squared velocity at each energy in bins of 0.005 meV, on up to eight randomly shifted k-meshes.", "BoltzTraP2 interpolated the bands from 1,700 k-points that symmetry leaves distinct, and misses further points near the edges by about 1 meV. The crystal's lattice planes lie up to 12.4 Å apart, so each k-point near a band edge was put on a line of 16 across the zone, at right angles to those planes. As a check, the sums were repeated with lines of half as many, and with a Fourier series that is smoother from one line to the next, each time with other random shifts. That changes the given tables of Seebeck coefficients and conductivities by 1% or less, with a coefficient's size taken as at least 86 μV/K and at most 500.", "The undoped values hang on the gap, and the coefficient above all on the assumption that electrons and holes have the same relaxation time. At 900 K they hold only for a perfect crystal, since a real one's defects can outnumber so few carriers. At 300 and 600 K so few carriers cross the gap that they aren't given."]}, "run_times": {"this_property": ["r²SCAN+SOC single point with band energies, 4 runs (26 atoms, 24 k-points): from 90 s (bands at 38 k-points) to 2.1 min (bands at 149 k-points) on 16 vCPUs (AMD EPYC), summing to 7.2 min.", "r²SCAN+SOC single point with band energies, 9 runs (26 atoms, 24 k-points): from 2.4 min to 9.7 min (both of those: bands at 151 k-points) on 16 vCPUs (Intel Xeon), summing to 50 min.", "BoltzTraP2, band interpolation and Boltzmann transport, 3 runs (26 atoms, 11 bands): from 17 s (852 irreducible k-points) to 43 s (1,700 irreducible k-points) on 4 vCPUs (AMD EPYC), summing to 92 s.", "Together these used 15 vCPU-hours."]}}